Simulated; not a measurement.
{"film": "amorphous In–Zn oxide (In:Zn = 1:3)", "defect": "two H in an oxygen vacancy", "series": "Pairs of H in oxygen vacancies in amorphous In–Zn oxide (In:Zn = 1:3), from site to site", "method": "Plane-wave PAW DFT in our DFT code, at the one k-point (¼, ¼, ¼) and at the film's own fixed lattice. r²SCAN found the structures, with the middle of a smooth cutoff at 330 eV in the searches and then at 540 eV. HSE06, DD-PBE0 and HISS are single points at those structures, at 510 eV. DD-PBE0 has 1/ε∞ = 0.252 of exact exchange, by the film's calculated ε∞, and HISS is a double range-separated hybrid. An even number of electrons was relaxed without spin, and then tested for a lower magnetic state in r²SCAN, but in the hybrids only at saddles with a narrow gap. \"HSE06, relaxed\" is no single point, but has each structure converged again in HSE06. At each charge DFT relaxed starting structures about the site, and for a full shell that stayed there a learned potential proposed more. The lowest form at the site was taken, which needn't be the lowest in the cell. Where hops were searched, it then settled, step by step, into any lower minimum that it reaches with its electrons kept, either over less than 0.2 eV or, if that minimum is no hop away, by a way no higher than its lowest hop. Values are for the settled form unless they say otherwise. At charge 0 only forms with both H on metals were searched, and others may lie lower. At +2, which was searched less widely, the pair is H₂, or one H on metal with a hydroxyl near it. A formation energy has the Fermi level at the conduction edge, counts O from ½O₂ and H from ½H₂ at rest, and has Kumagai and Oba's correction for a charge's images. A level (q/q′) is the Fermi level at which those charges tie. Levels are counted from the same method's conduction edge in the perfect cell, with its atoms at rest, so a negative one is in the gap and a positive one in the band. That edge is at Γ, from a 2×2×2 mesh. Electrons that spread over more than a quarter of the atoms are the band's, and give no value. Atoms' shares and charges, lengths and harmonic wavenumbers are r²SCAN's. A free energy adds the ideal gas and three modes for each atom that comes or goes, and no other change in the film's vibrations or edges. To see whether the glass itself had relaxed, each full shell's form was undone, with any missing O put back in the best of up to 25 holes. A form one hop away wasn't, and may include such a gain. It's the end of one of the lowest few hops, and others may end lower. In, Ga and Zn count as bonded to O within 2.65, 2.35 and 2.5 Å, and to H within 2.45, 2.2 and 2.25. A bond to O is broken or made if it passes that by 0.15 Å on both sides. Coordinates are in Å from the O, the vacant site, the H or the middle of two H.", "film's_making": "The film is modelled by 7 cubic, periodic and stoichiometric cells of 153 atoms, with no surface and no hydrogen of their own. A learned potential cooled each from a melt, at 30 K/ps from 1,900 to 700 K, at no pressure. Most compositions were cooled more slowly, but those like this one then tend to crystallise. 3 more of this film's cells were dropped for beginning to crystallise. r²SCAN relaxed the cells to zero pressure, though a cube keeps a shear stress of about 1 GPa, and aged them: it put a vacancy (neutral, and +2) or a proton at each O, or a hydride beside each metal atom, relaxed, undid that and relaxed again, and kept any form that was over 0.04 eV lower with no O–O or metal–metal bond. A wider search can still find lower ones. A sputtered or ALD film isn't made so, and its structure may differ.", "known_errors": "At 34 sites r²SCAN's search was repeated with twice the effort and another seed. Of their 60 forms, 49 kept their energy within 0.05 eV. Seven came out lower, by up to 0.4 eV (about 30% of r²SCAN's gap), and four higher, by up to 0.75. Forms in five compositions were relaxed again in cells eight times as large, in r²SCAN at the lower cutoff and with no new search. Some bare vacancies then gave their electrons to the band, and fell by 0.4 to 1.5 eV (30% of r²SCAN's gap or more), so the small cell can hold forms that a film wouldn't. They were all three neutral ones whose filled level lay within 0.3 eV of the conduction edge, three of 13 from there to 0.7, and seven of nine at +1 within 0.6, but none of 13 deeper forms. With electrons kept at the defect, 39 levels moved by 0.05 eV (root mean square; 4% of that gap), and 81 formation energies by 0.06, but 20 others, in which more than five atoms move over 0.5 Å, by 0.18 (15%). At the same structures, 16 r²SCAN levels differed in VASP by 0.04 eV, and 40 formation energies by 0.07 (root mean squares; 3 and 5% of the gap). From each method's conduction edge, 29 levels lay on average 0.57 eV higher in r²SCAN than in the RPA with G₀W₀'s edge, and 0.40 higher in HSE06 (19 and 14% of G₀W₀'s gap). DD-PBE0's and HISS's differed from the RPA's by 2 and 5% of it (root mean squares), though their gaps are 17% wider.", "lab_check": "We found no measured thermodynamic level or formation energy of this defect in an amorphous film, so those and their trends with composition are unchecked. HSE06's gap of amorphous InGaZnO₄ is 21% under measured ones, and DD-PBE0's and HISS's are 8 to 9% over.", "cell": {"atoms": "In18 Zn54 O81", "side_Å": 12.4, "film's_density_g/cm³": 6.03}, "site": "cell 5, site 138 (In3Zn), an O that was chosen at random, apart from its cell's others", "that_O_in_the_perfect_film": {"its_metals_(and_how_many_O_each_has)": "In at 2.08 Å (5 O), In at 2.11 Å (5 O), Zn at 2.15 Å (4 O), In at 2.35 Å (6 O)", "Bader_charge_e": -1.25, "electron's_potential_energy_over_the_mean_at_O_eV": -0.06, "atoms_within_3.5_Å_xyz": "O 0.00 0.00 0.00; In -1.83 0.03 -0.99; In 1.12 0.36 -1.75; Zn 1.01 -1.46 1.22; In -0.10 1.75 1.57; O 1.17 0.26 2.18; O -0.70 1.55 -2.19; O 0.33 -2.49 -1.28; O -2.08 1.03 2.11; O -1.12 3.24 0.54"}, "cell's_gap_eV": {"r²SCAN": 1.01, "HSE06": 2.14, "DD-PBE0": 2.84, "HISS": 3.02, "HSE06, relaxed": 2.17}, "calculated_static_permittivity_in_the_correction": 13.3, "charges": [{"charge": "+2", "starting_structures": "31", "hydrogen_is": "one H on metal and a hydroxyl", "hydrogen": [{"nearest_O_Å": 2.253, "its_metals": "In at 1.75 Å (4 O), Zn at 1.89 Å (4 O)", "other_H_Å": 3.999, "Bader_charge_e": -0.39}, {"nearest_O_Å": 0.968, "next_O_Å": 2.5, "between_those_O_Å": 2.81, "nearest_O's_metals": "Zn at 2.00 Å (4 O), Zn at 2.01 Å (4 O), Zn at 2.07 Å (5 O)", "other_H_Å": 3.999, "Bader_charge_e": 0.58}], "from_the_chosen_site_Å": 1.82, "film's_change": {"furthest_move": "Zn by 1.14 Å", "move_over_0.5_Å": "2 Zn, 2 In and 3 O", "bonds_broken": "3 Zn–O", "bonds_made": "3 In–O and 3 Zn–O"}, "atoms_within_3.5_Å_xyz": "Zn 0.96 0.17 -1.10; O 0.67 1.44 0.46; H -0.54 1.29 -1.43; H 0.54 -1.29 1.43; O 0.07 -0.96 2.22; O 0.04 -1.15 -2.40; Zn 0.63 0.95 2.41; O 2.31 -1.25 -0.67; O -1.78 -2.12 0.18; Zn -1.93 -1.41 2.01; Zn -0.86 -2.61 -1.55; In -0.50 3.22 0.55; In -2.09 1.38 -2.24; O -2.43 2.32 0.89", "H's_wavenumbers_cm⁻¹": [3705, 1728, 833, 771, 636, 502], "formation_energy_eV": {"r²SCAN": 1.28, "HSE06": 1.68, "DD-PBE0": 2.29, "HISS": 2.68, "HSE06, relaxed": 1.72}, "of_which_the_images'_correction_in_r²SCAN_eV": 0.32, "to_add_for_a_free_energy_eV": {"note": "Those two gases can't be in equilibrium together. In H₂, water sets a far lower potential for O, which wasn't calculated."}}, {"charge": "+1", "starting_structures": "2, of which 2 gave electrons to the conduction band", "no_form": "r²SCAN found none here, and the hybrids weren't tried."}, {"charge": "0", "starting_structures": "39", "hydrogen_is": "two H on metals", "hydrogen": [{"nearest_O_Å": 2.409, "its_metals": "Zn at 1.75 Å (3 O), In at 1.87 Å (3 O)", "other_H_Å": 2.435, "Bader_charge_e": -0.42}, {"nearest_O_Å": 2.578, "its_metals": "In at 1.84 Å (3 O), In at 1.87 Å (4 O)", "other_H_Å": 2.435, "Bader_charge_e": -0.44}], "from_the_chosen_site_Å": 0.59, "film's_change": {"furthest_move": "O by 0.86 Å", "move_over_0.5_Å": "2 O, 1 In and 1 Zn", "bonds_broken": "1 In–O and 1 Zn–O", "bonds_made": "1 In–O"}, "H's_wavenumbers_cm⁻¹": [1696, 1348, 949, 833, 700, 542], "formation_energy_eV": {"r²SCAN": 3.77, "HSE06": 3.76, "DD-PBE0": 3.76, "HISS": 4.04, "HSE06, relaxed": 3.75}, "a_lower_form_one_hop_away": {"hop": "from two H on metals to H₂", "barrier_in_r²SCAN_eV": 0.7, "formation_energy_eV": {"r²SCAN": 3.3, "HSE06": 3.24, "DD-PBE0": 3.24, "HISS": 3.57, "HSE06, relaxed": 3.23}}, "to_add_for_a_free_energy_eV": {"for its H, against 0.05 bar of H₂": {"100 °C": 0.61}, "note": "Those two gases can't be in equilibrium together. In H₂, water sets a far lower potential for O, which wasn't calculated."}}], "level_(+2/0)_from_the_conduction_edge_eV": {"r²SCAN": 1.24, "HSE06": 1.04, "DD-PBE0": 0.73, "HISS": 0.68, "HSE06, relaxed": 1.01}, "that_level_with_the_lower_forms_one_hop_away_eV": {"r²SCAN": 1.01, "HSE06": 0.78, "DD-PBE0": 0.47, "HISS": 0.45, "HSE06, relaxed": 0.75}, "stable_charge_at_the_conduction_edge,_before_any_hop": {"r²SCAN": "+2", "HSE06": "+2", "DD-PBE0": "+2", "HISS": "+2", "HSE06, relaxed": "+2"}, "those_methods_agree_on_it": true, "formation_energy_of_this_site's_vacancy_with_no_H,_before_any_settling_elsewhere,_by_charge_eV": {"+2": {"r²SCAN": 1.76, "HSE06": 2.09, "DD-PBE0": 2.72, "HISS": 3.15, "HSE06, relaxed": 2.09}, "0": {"r²SCAN": 2.72, "HSE06": 2.6, "DD-PBE0": 2.61, "HISS": 3.06, "HSE06, relaxed": 2.58}}, "energy_of_filling_it_from_H₂,_for_each_H,_with_electrons_at_the_conduction_edge_eV": {"from charge 0 to 0": {"r²SCAN": 0.52, "HSE06": 0.58, "DD-PBE0": 0.57, "HISS": 0.49, "HSE06, relaxed": 0.58}, "from charge +2 to 0": {"r²SCAN": 1.0, "HSE06": 0.84, "DD-PBE0": 0.52, "HISS": 0.44, "HSE06, relaxed": 0.83}}, "repeats": [{"method": "Exact exchange with RPA correlation in our DFT code, on r²SCAN's orbitals, with a screening cutoff of 200 eV and at the same k-point and structures. The program warns of so coarse a mesh, but in one InGaZnO₄ cell a 2×2×2 one moved a level and two barriers by under 0.01 eV (about 1% of a barrier). The gap and the edge are G₀W₀'s, on r²SCAN, with a 2×2×2 mesh and a screening cutoff of 100 eV, and the images' correction is r²SCAN's.", "cell's_gap_eV": 2.5, "level_(+2/0)_from_the_conduction_edge_eV": 0.69}], "note_on_the_runs": "A run of rough relaxations has up to four, with the time of all and the steps of the longest.", "run_times": ["rough r²SCAN relaxations of a search, in our DFT code, 35 runs (153 to 154 atoms): 53 to 840 s each on 8 vCPUs (AMD EPYC).", "relaxations with a learned potential, and not DFT, 2 runs (154 atoms): 7 s each on one shared H100.", "r²SCAN relaxation and single point, in our DFT code, 5 runs (153 to 154 atoms): 174 to 357 s each on 8 vCPUs (AMD EPYC, Intel Xeon).", "single points in HSE06, DD-PBE0, HISS, with the search for lower states, in our DFT code, 3 runs (153 to 154 atoms): 33 to 40 s each on one H200.", "HSE06 relaxation and single point, in our DFT code, 3 runs (153 to 154 atoms): 17 to 18 s each on one H200.", "r²SCAN force constants by finite differences, in our DFT code, 3 runs (153 to 154 atoms): 235 to 642 s each on 8 vCPUs (AMD EPYC).", "the molecule O₂ in each method, in our DFT code (2 atoms): 72 s on one H200.", "the molecule H₂ in each method, in our DFT code (2 atoms): 55 s on one H200.", "single point with r²SCAN, then GW, in our DFT code (153 atoms): 31 s on one H200.", "single point with r²SCAN, then the RPA, in our DFT code, 2 runs (154 atoms): 66 to 82 s each on one H200.", "single points in r²SCAN, HSE06, DD-PBE0, HISS, with the search for lower states, in our DFT code (153 atoms): 93 s on one H200.", "single points in HSE06, with the search for lower states, in our DFT code (153 atoms): 32 s on one H200."]}